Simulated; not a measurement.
{"formula": "Ca2PtAu", "space_group": "P2_1/m", "property": "electric field gradients and quadrupole couplings", "method": {"name": "r²SCAN", "program": "dft", "known_error": "These runs use's own PAW data, which differ from the ground state's."}, "notes": ["The gradients are for atoms at rest. Vzz is the tensor's principal value of largest size. A coupling is the size of eQVzz/h, for the isotope's tabulated quadrupole moment Q (Stone, IAEA, INDC(NDS)-0833, 2021). A site's number counts its element's sites in the structure's order.", "Spin–orbit coupling is left out, which can move the gradients at and beside Pt and Au. In our tests it moved some heavy elements' by next to nothing, and Bi's in Bi₂Se₃ by over half.", "We haven't compared a gradient at Pt with measurement, so the known error doesn't cover it."], "caution": "Some of these results are doubtful; see the notes after them.", "values": {"sites": {"Ca1": {"Vzz_1e21_V_per_m2": 0.28, "asymmetry": 0.56, "isotope": "43Ca", "quadrupole_coupling_size_MHz": 0.275, "highest_NQR_line_MHz": 0.057}, "Ca2": {"Vzz_1e21_V_per_m2": -0.62, "asymmetry": 0.58, "isotope": "43Ca", "quadrupole_coupling_size_MHz": 0.615, "highest_NQR_line_MHz": 0.127}, "Pt": {"Vzz_1e21_V_per_m2": 10.6, "asymmetry": 0.43}, "Au": {"Vzz_1e21_V_per_m2": 15.9, "asymmetry": 0.75, "Vzz_axis": "along c", "isotope": "197Au", "quadrupole_coupling_size_MHz": 211, "highest_NQR_line_MHz": 115}}}, "structure": {"cell": {"a": 5.788, "b": 4.438, "c": 7.935, "beta": 110.36}, "sites": [["Ca", "2e", 0.2113, 0.25, 0.4343], ["Ca", "2e", 0.2269, 0.25, 0.9245], ["Pt", "2e", 0.6529, 0.25, 0.2898], ["Au", "2e", 0.666, 0.25, 0.7891]], "relaxed_in": "r²SCAN", "starting_structure": "a calculated one from the Alexandria database"}, "ground_state": {"method": "r²SCAN", "program": "dft", "energy_above_hull_meV_per_atom": 0, "magnetic_order": "none"}, "notes_on_the_results": {"notes": ["By Löwdin's projections in the DFT code, Au's d orbitals hold 9.71 electrons, and dxy + dx²−y² − (dxz + dyz)/2 − dz² is −0.02, with z along the axis of Vzz. These counts move charge from anions to cations, so they compare only between sites with like neighbours, and to about 0.03 electron. A positive imbalance makes Vzz more positive, but uneven p orbitals, which aren't counted, often outweigh it.", "The gradient at Pt is what is left of large parts that cancel.", "The gradient at Au is less sure than the known error says. Those of linear gold(I) were 11 to 38% too small, and those of square-planar gold(III) up to 1.9 mm/s off, most of all where the measured one is near zero.", "At Ca1, Ca2 and Pt, a coarser mesh of k-points may change the gradient by up to a quarter, or by 0.04 × 10²¹ V/m² where it is small."]}, "run_times": {"this_property": ["r²SCAN single point with electric field gradients (8 atoms, 2,100 k-points): 35 s on 16 vCPUs (Intel Xeon).", "r²SCAN single point with electric field gradients on a coarser k-mesh as a check (8 atoms, 972 k-points): 3.4 min on 4 vCPUs (Intel Xeon).", "r²SCAN single point (8 atoms, 490 k-points): 14 s on 16 vCPUs (AMD EPYC).", "Together these used 27 vCPU-minutes."]}}